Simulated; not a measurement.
{"material": "I4/mmm Mn₂Au(001) on P4₁32 Ta₃Al₂C(100)", "family": "joints between two conductors", "design": {"substrate": "Ta3Al2C", "film": "Mn2Au", "fit": 1}, "method": "One abrupt interface between two stoichiometric slabs in vacuum, at 0 K, with the film strained to the substrate. Indices are on the axes of each space group's standard setting. Each crystal was relaxed beforehand in r²SCAN+rVV10 in VASP. The learned potential PET-MAD ranked its faces and endings, and with D3 chose the arrangement, and but for magnetic metals and some other magnets set the film's thinning and inner displacements and each slab's far face, which DFT holds as they are. r²SCAN+rVV10 in our DFT code (PAW, 480 eV, dipole correction) relaxed up to 6 Å on each side of the interface, and the same atoms of each slab alone, for up to three pairs of endings. The values are those of the pair with the highest work of separation less the cost of its two cuts, which is the potential's less what the bare slabs gain in DFT.", "check_against_measurements": {"summary": "The works were compared with published values for 30 pairs. The 6 pairs of solid elements, whose values rest on estimated surface energies, were 0.27 J/m² off (root mean square), but the 24 of a metal on a carbide, nitride or boride, mostly measured as liquid drops and then raised by 28% (the median by which the solid metals' calculated surface energies exceed their liquids' measured surface tensions), were 1.3 J/m² too high on average, and their differences hardly beat predicting none (1.15 against 1.26 J/m²). The work functions of 41 faces, nearly all of elements, were 0.31 eV off, and 0.11 eV too low on average. Works between other compounds, and the distance, are unchecked. About a fifth of the library was added after this comparison: most of its magnets, ordered alloys and semimetals, every crystal of over 24 atoms, and those with Pr, Nd or a noble gas.", "properties": {"work of separation": {"bar": "missed, with an error in a change of 1.18 J/m², against a bar of 0.45 and 1.44 for predicting no change", "least_change_taken_as_resolved": "1.45 J/m²"}, "contact potential": {"bar": "missed, with an error in a change of 0.41 eV, against a bar of 0.30 and 0.82 for predicting no change", "least_change_taken_as_resolved": "0.45 eV"}}}, "warnings": ["r²SCAN often makes a magnetic metal's moments too large, as it may Mn₂Au's.", "Nothing tests how far the two crystals would react in time, or whether this interface could be grown. Other faces, endings or oxygen contents can give very different values."], "substrate": {"formula": "Ta3Al2C", "space_group": "P4_132", "lattice_lengths_A": [7.043, 7.043, 7.043], "face": "(100)", "cells_in_the_ending": 1, "outer_planes_before_relaxing": "TaC, TaAl at 0.5 Å, TaAl at 1.3 Å, TaC at 1.8 Å", "on_the_relaxed_bare_face": "each element's outermost atom lies at a depth of 0.0 Å for C, 0.0 Å for Ta and 0.1 Å for Al", "bare_work_function_eV": 4.32}, "film": {"formula": "Mn2Au", "space_group": "I4/mmm", "lattice_lengths_A": [3.306, 3.306, 8.453], "face": "(001)", "cells_in_the_ending": 1, "outer_planes_before_relaxing": "Mn, Mn at 1.4 Å, Au at 2.8 Å", "on_the_relaxed_bare_face": "each element's outermost atom lies at a depth of 0.0 Å for Mn and 2.9 Å for Au", "space_group_note": "The group is that without the spins. The cell was relaxed in a magnetic order of lower symmetry.", "note": "The lattice lengths are the unstrained crystal's, and the bare levels the strained film's.", "bare_work_function_eV": 3.8}, "fit": "5 cells of Mn₂Au(001) on 1 of Ta₃Al₂C(100), with [120] along [010], in 49.6 Å² and 87 atoms; the film is strained by −4.7% and −4.7% in the plane and +5.2% along its normal", "values": {"work_of_separation_J_per_m2": 4.37, "shortest_distance_across_A": 1.93, "contact_potential_eV": -0.51}, "standard_errors": {}, "definitions": {"work_of_separation_J_per_m2": "The energy to part the interface into two relaxed slabs, with the film still strained.", "shortest_distance_across_A": "The shortest distance between an atom of the substrate and one of the film.", "contact_potential_eV": "The film's work function less the substrate's, on the bare faces that join."}, "search": ["the learned potential PET-MAD, with D3's dispersion, relaxed 96 placings of 6 pairs of endings, and has a work of separation of 5.97 J/m² for this one", "Ta₃Al₂C ends, before relaxing and in one cell of its face, in TaC, TaAl at 0.5 Å, TaAl at 1.3 Å, TaC at 1.8 Å", "Mn₂Au ends, before relaxing and in one cell of its face, in Mn, Mn at 1.4 Å, Au at 2.8 Å", "the potential has no spin, and was given V in place of Mn", "in the search, magnetic Mn₂Au kept its bulk's structure throughout"], "other_endings": ["in the same DFT with Ta₃Al₂C ending in TaAl, TaC at 0.6 Å, TaAl at 1.0 Å, TaAl at 1.8 Å, which ranks 0.25 J/m² behind: contact potential −0.28 eV and work of separation 4.17 J/m², with a bare work function of 4.09 eV for Ta₃Al₂C and Mn–C nearest across (its joined cell's furthest atom, of Mn, moved 1.74 Å; less sure, for a rearranged joined cell)", "in the same DFT with Ta₃Al₂C ending in TaAl, TaAl at 0.9 Å, TaC at 1.4 Å, TaAl at 1.8 Å, which ranks 0.79 J/m² behind: contact potential −0.47 eV and work of separation 3.58 J/m², with a bare work function of 4.27 eV for Ta₃Al₂C and Mn–C nearest across (its joined cell's furthest atom, of Mn, moved 0.67 Å)"], "bonding": "shortest distance across 1.93 Å (Mn–C, the film's atom first); contacts within 1.17 times their covalent radii and 0.7 Å of both atoms' shortest: Mn–C 8.1 per nm² at 1.93–2.48 Å, Mn–Al 18.1 per nm² at 2.62–2.85 Å, Mn–Ta 26.2 per nm² at 2.78–3.16 Å", "magnetism": ["bulk Mn₂Au is antiferromagnetic, with 4.0 µB on Mn, which came lowest from 8 collinear starts in VASP's r²SCAN before it was relaxed, by 216 meV for each magnetic atom; longer and non-collinear orders weren't tried, and the real crystal's may differ", "in our DFT code's spheres, which differ from VASP's, its magnetic atoms nearest the interface have 2.7 to 3.5 µB on Mn, against 4.1 µB on Mn at the bare face; inside the slab they have 3.8 µB on Mn", "Mn₂Au's cells are counted as magnetic ones, and its slab's moments needn't cancel", "with spins started as in the bulk, the joined cell has −3.7 µB, and its parts 2.3"], "moments_of_the_structures_atoms_bohr_magnetons": [-0.0, -0.0, -0.0, 0.0, -0.0, -0.0, -0.0, -0.0, 0.0, -0.0, 0.0, -0.0, 0.0, -0.0, -0.0, 0.0, -0.0, -0.0, -0.0, -0.0, -0.0, -0.0, -0.0, -0.0, 0.0, 0.0, 0.01, 0.0, 0.0, 0.0, 0.0, 0.0, -0.01, -0.01, -0.08, 0.0, -0.03, -0.04, -0.14, -0.04, -0.12, -0.07, -0.09, -3.89, 3.89, -0.0, -3.78, 3.84, 0.04, -3.76, 3.52, -0.09, -3.89, 3.89, -0.0, -3.78, 3.84, 0.04, -3.8, 2.72, -0.09, -3.89, 3.89, -0.0, -3.8, 3.82, -0.0, -3.88, 3.48, -0.09, -3.89, 3.89, -0.0, -3.82, 3.82, 0.01, -3.9, 3.17, -0.09, -3.9, 3.89, -0.0, -3.8, 3.79, -0.0, -3.82, 3.24], "structure": {"cell_A": [[7.043, 0.0, 0.0], [0.0, 7.043, 0.0], [0.0, 0.0, 38.4]], "symbols": "Al Ta Ta Al Ta C Al Ta Ta Al Ta C Al Ta Ta Al Ta C Al Ta Ta Al Ta C Al Ta Ta Al Ta C Al Ta Ta Al Ta C Al Ta Ta Al Ta C Au Mn Mn Au Mn Mn Au Mn Mn Au Mn Mn Au Mn Mn Au Mn Mn Au Mn Mn Au Mn Mn Au Mn Mn Au Mn Mn Au Mn Mn Au Mn Mn Au Mn Mn Au Mn Mn Au Mn Mn", "substrate_atoms": 42, "positions_from_the_learned_potential_A": [[2.22, 2.06, 6.79], [6.82, 0.9, 7.06], [0.29, 4.33, 7.59], [4.82, 5.96, 7.58], [2.03, 6.68, 8.25], [6.14, 2.66, 8.01], [3.03, 4.02, 8.37], [4.41, 1.5, 8.65], [0.87, 2.08, 9.35], [6.54, 6.52, 9.44], [5.62, 3.84, 9.83], [2.65, 0.89, 9.86], [1.28, 4.76, 10.22], [3.84, 6.16, 10.42], [3.21, 2.64, 11.05], [5.78, 1.26, 11.22], [1.45, 0.31, 11.63], [4.41, 4.4, 11.61], [0.5, 3.03, 12.01], [6.16, 5.6, 12.17], [2.64, 4.96, 12.81], [4.02, 0.49, 12.99], [4.98, 3.21, 13.37], [0.85, 6.14, 13.37], [2.29, 2.32, 13.8], [6.73, 0.9, 13.9], [0.3, 4.38, 14.58], [4.74, 5.74, 14.75], [2.09, 6.77, 15.02], [6.17, 2.64, 15.16], [2.81, 4.13, 15.8], [4.44, 1.43, 15.63], [0.87, 1.99, 16.34], [6.59, 6.43, 16.44], [5.46, 3.83, 16.85], [2.69, 0.85, 16.77], [0.68, 4.0, 18.25], [4.03, 6.24, 17.47], [3.23, 2.5, 18.13], [5.94, 1.2, 18.31], [1.56, 6.87, 18.27], [4.43, 4.65, 18.82], [3.89, 0.42, 31.61], [4.6, 5.35, 30.11], [3.89, 0.42, 28.67], [4.6, 5.35, 27.17], [3.89, 0.42, 25.67], [3.19, 2.53, 24.22], [3.89, 0.42, 22.72], [4.6, 5.35, 21.22], [3.89, 0.42, 19.78], [5.3, 3.24, 31.61], [6.01, 1.12, 30.11], [5.3, 3.24, 28.67], [6.01, 1.12, 27.17], [5.3, 3.24, 25.67], [4.6, 5.35, 24.22], [5.3, 3.24, 22.72], [6.01, 1.12, 21.22], [5.3, 3.24, 19.78], [1.08, 1.83, 31.61], [1.78, 6.76, 30.11], [1.08, 1.83, 28.67], [1.78, 6.76, 27.17], [1.08, 1.83, 25.67], [0.37, 3.94, 24.22], [1.08, 1.83, 22.72], [1.78, 6.76, 21.22], [1.08, 1.83, 19.78], [2.49, 4.65, 31.61], [3.19, 2.53, 30.11], [2.49, 4.65, 28.67], [3.19, 2.53, 27.17], [2.49, 4.65, 25.67], [1.78, 6.76, 24.22], [2.49, 4.65, 22.72], [3.19, 2.53, 21.22], [2.49, 4.65, 19.78], [6.71, 6.05, 31.61], [0.37, 3.94, 30.11], [6.71, 6.05, 28.67], [0.37, 3.94, 27.17], [6.71, 6.05, 25.67], [6.01, 1.12, 24.22], [6.71, 6.05, 22.72], [0.37, 3.94, 21.22], [6.71, 6.05, 19.78]], "relaxed_positions_A": [[2.22, 2.06, 6.79], [6.82, 0.9, 7.06], [0.29, 4.33, 7.59], [4.82, 5.96, 7.58], [2.03, 6.68, 8.25], [6.14, 2.66, 8.01], [3.03, 4.02, 8.37], [4.41, 1.5, 8.65], [0.87, 2.08, 9.35], [6.54, 6.52, 9.44], [5.62, 3.84, 9.83], [2.65, 0.89, 9.86], [1.28, 4.76, 10.22], [3.84, 6.16, 10.42], [3.21, 2.64, 11.05], [5.78, 1.26, 11.22], [1.45, 0.31, 11.63], [4.41, 4.4, 11.61], [0.5, 3.03, 12.01], [6.16, 5.6, 12.17], [2.64, 4.96, 12.81], [4.02, 0.49, 12.99], [4.97, 3.21, 13.37], [0.87, 6.15, 13.38], [2.26, 2.26, 13.76], [6.73, 0.89, 13.93], [0.31, 4.39, 14.57], [4.79, 5.77, 14.74], [2.07, 6.73, 15.15], [6.15, 2.65, 15.15], [3.03, 4.02, 15.54], [4.41, 1.44, 15.67], [0.88, 2.09, 16.32], [6.56, 6.51, 16.49], [5.62, 3.82, 16.97], [2.69, 0.92, 16.88], [1.26, 4.71, 17.35], [3.86, 6.14, 17.49], [3.24, 2.69, 18.08], [5.78, 1.24, 18.27], [1.44, 7.27, 18.43], [4.43, 4.58, 18.82], [3.81, 0.52, 31.54], [4.51, 5.45, 30.04], [3.81, 0.52, 28.6], [4.51, 5.45, 27.1], [3.81, 0.52, 25.6], [3.1, 2.63, 24.21], [3.87, 0.55, 22.65], [4.59, 5.42, 21.16], [3.81, 0.55, 19.92], [5.21, 3.34, 31.54], [5.92, 1.23, 30.04], [5.21, 3.34, 28.6], [5.92, 1.23, 27.1], [5.21, 3.34, 25.6], [4.51, 5.42, 24.2], [5.18, 3.24, 22.65], [6.16, 1.09, 20.98], [5.18, 3.19, 19.93], [0.99, 1.93, 31.54], [1.69, 6.86, 30.04], [0.99, 1.93, 28.6], [1.69, 6.86, 27.1], [0.99, 1.93, 25.6], [0.27, 4.06, 24.21], [0.94, 1.95, 22.75], [1.65, 6.89, 21.22], [0.67, 2.84, 19.12], [2.4, 4.75, 31.54], [3.1, 2.64, 30.04], [2.4, 4.75, 28.6], [3.1, 2.64, 27.1], [2.4, 4.75, 25.6], [1.73, 6.87, 24.21], [2.43, 4.76, 22.66], [2.88, 2.62, 21.09], [2.47, 4.95, 19.71], [6.62, 6.16, 31.54], [0.28, 4.04, 30.04], [6.62, 6.16, 28.6], [0.28, 4.04, 27.1], [6.62, 6.16, 25.6], [5.9, 1.23, 24.27], [6.6, 6.19, 22.76], [0.26, 4.13, 21.21], [6.33, 5.62, 19.11]], "largest_force_eV_per_A": 0.078}, "run_times": ["structure search with the learned potential PET-MAD and D3 (87 atoms): 209 s on 16 vCPUs (Intel Xeon).", "r²SCAN+rVV10 relaxation of a slab in our DFT code, 10 runs (42 to 87 atoms): 35 to 3,683 s each on 16 vCPUs (AMD EPYC, Intel Xeon).", "r²SCAN+rVV10 single point of a slab in our DFT code, 3 runs (87 atoms): 242 to 707 s each on 60 vCPUs (AMD EPYC, Intel Xeon).", "r²SCAN+rVV10 single point of a slab in our DFT code, 4 runs (42 to 45 atoms): 49 to 85 s each on 16 vCPUs (AMD EPYC, Intel Xeon)."]}